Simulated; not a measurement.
{"series": "The ions of W(CO)ₙ(NO), in the gas", "what_changes": "the number of CO ligands, n", "about": "These values are gathered from the members' own records, and the series may have further members that aren't given here. A pair of members is compared in the methods that have both. The methods disagree on it if two put it in opposite orders, each by more than any stated margin, and it's otherwise too close to tell if one is within that margin. Signs are counted likewise. A percentage is null where the mean size is within the margin. Agreement between methods doesn't show that they're right.", "quantities": [{"quantity": "the vertical ionisation energy, in eV", "methods_and_checks": ["Single points in PySCF, in a triple-zeta basis with diffuse functions (quadruple zeta for CCSD(T)), on ωB97X-D3(BJ) structures, with a shared spin–orbit shift and, unless the value is vertical, zero-point energy. A member may never have been made. The check that follows covers only the members that are marked as within it. On 24 measured vertical ionisation energies of transition metals' compounds (d⁰ and d¹⁰ halides and oxides, metallocenes and two carbonyls), ωB97M-V is off by a mean of 0.22 eV (2.3%), which passes the limit of 5% that was set beforehand, as do its trends."], "members": [{"member": "W(NO)", "note": "The doublet of W(NO) lies too close to its quartet to be sure of its spin. In ωB97M-V, W(NO) is a mixture of spins (⟨S²⟩ is 4.22, against 3.75 for a pure quartet), and no energy is corrected for that.", "ωB97M-V": 7.96, "PBE0-D3(BJ)": 8.16, "r²SCAN-D4": 8.22, "B2GP-PLYP-D3(BJ)": 8.08, "CCSD(T)": 8.11}, {"member": "W(CO)(NO)", "note": "In the reference determinant of CCSD(T), W(CO)(NO)⁺ at the neutral's structure is a mixture of spins (⟨S²⟩ is 2.34, against 2.00 for a pure triplet), which makes CCSD(T) and B2GP-PLYP-D3(BJ) less sure. In the reference determinant of CCSD(T), W(CO)(NO) is a mixture of spins (⟨S²⟩ is 0.97, against 0.75 for a pure doublet), which makes CCSD(T) and B2GP-PLYP-D3(BJ) less sure.", "ωB97M-V": 7.38, "PBE0-D3(BJ)": 7.52, "r²SCAN-D4": 7.55, "B2GP-PLYP-D3(BJ)": 7.57, "CCSD(T)": 7.6}, {"member": "W(CO)2(NO)", "note": "In the reference determinant of B2GP-PLYP-D3(BJ), W(CO)2(NO) is a mixture of spins (⟨S²⟩ is 0.92, against 0.75 for a pure doublet), which makes B2GP-PLYP-D3(BJ) less sure.", "ωB97M-V": 7.21, "PBE0-D3(BJ)": 7.37, "r²SCAN-D4": 7.36, "B2GP-PLYP-D3(BJ)": 6.96, "CCSD(T)": 7.14}], "agreement": {"margin": 0.05, "all methods": {"on_each_member's_sign": {"agree": 3, "disagree": 0}, "on_each_pair's_order": {"agree": 3, "disagree": 0}}, "PBE0-D3(BJ) against ωB97M-V": {"on_each_member's_sign": {"agree": 3, "disagree": 0}, "on_each_pair's_order": {"agree": 3, "disagree": 0}, "mean_difference": 0.167, "mean_absolute_difference_as_percent_of_the_mean_size": 2.2, "mean_absolute_difference_in_changes_between_members_as_percent_of_their_mean_size": 8.0}, "r²SCAN-D4 against ωB97M-V": {"on_each_member's_sign": {"agree": 3, "disagree": 0}, "on_each_pair's_order": {"agree": 3, "disagree": 0}, "mean_difference": 0.193, "mean_absolute_difference_as_percent_of_the_mean_size": 2.6, "mean_absolute_difference_in_changes_between_members_as_percent_of_their_mean_size": 14.7}, "B2GP-PLYP-D3(BJ) against ωB97M-V": {"on_each_member's_sign": {"agree": 3, "disagree": 0}, "on_each_pair's_order": {"agree": 3, "disagree": 0}, "mean_difference": 0.02, "mean_absolute_difference_as_percent_of_the_mean_size": 2.5, "mean_absolute_difference_in_changes_between_members_as_percent_of_their_mean_size": 58.7}, "CCSD(T) against ωB97M-V": {"on_each_member's_sign": {"agree": 3, "disagree": 0}, "on_each_pair's_order": {"agree": 3, "disagree": 0}, "mean_difference": 0.1, "mean_absolute_difference_as_percent_of_the_mean_size": 2.0, "mean_absolute_difference_in_changes_between_members_as_percent_of_their_mean_size": 38.7}}}, {"quantity": "the adiabatic ionisation energy, in eV", "methods_and_checks": ["Single points in PySCF, in a triple-zeta basis with diffuse functions (quadruple zeta for CCSD(T)), on ωB97X-D3(BJ) structures, with a shared spin–orbit shift and, unless the value is vertical, zero-point energy. A member may never have been made. Each ion has the lowest form that any start reached. Other isomers weren't searched for, and may lie lower. The check that follows covers only the members that are marked as within it. On 23 measured adiabatic ionisation energies of transition metals' compounds (small oxides, carbonyls, Cp compounds and three monofluorides), ωB97M-V is off by a mean of 0.22 eV (2.9%), which passes the limit of 5% that was set beforehand, as do its trends."], "members": [{"member": "W(NO)", "note": "The methods disagree on the spin of W(NO)⁺: the singlet is lower in B2GP-PLYP-D3(BJ), by up to 0.27 eV. The relaxed W(NO)⁺ is taken as the quintet in every method. The doublet of W(NO) lies too close to its quartet to be sure of its spin. Its own record has more doubts.", "ωB97M-V": 7.88, "PBE0-D3(BJ)": 8.08, "r²SCAN-D4": 8.16, "B2GP-PLYP-D3(BJ)": 8.02, "CCSD(T)": 8.06}, {"member": "W(CO)(NO)", "note": "The methods disagree on the spin of W(CO)(NO)⁺: the singlet is lower in B2GP-PLYP-D3(BJ), by up to 0.35 eV. The relaxed W(CO)(NO)⁺ is taken as the triplet in every method. In the reference determinant of CCSD(T), W(CO)(NO) is a mixture of spins (⟨S²⟩ is 0.97, against 0.75 for a pure doublet), which makes CCSD(T) and B2GP-PLYP-D3(BJ) less sure. Its own record has more doubts.", "ωB97M-V": 7.2, "PBE0-D3(BJ)": 7.41, "r²SCAN-D4": 7.51, "B2GP-PLYP-D3(BJ)": 7.48, "CCSD(T)": 7.47}, {"member": "W(CO)2(NO)", "note": "In the reference determinant of B2GP-PLYP-D3(BJ), W(CO)2(NO) is a mixture of spins (⟨S²⟩ is 0.92, against 0.75 for a pure doublet), which makes B2GP-PLYP-D3(BJ) less sure.", "ωB97M-V": 6.78, "PBE0-D3(BJ)": 6.98, "r²SCAN-D4": 7.08, "B2GP-PLYP-D3(BJ)": 6.65, "CCSD(T)": 6.82}], "agreement": {"margin": 0.05, "all methods": {"on_each_member's_sign": {"agree": 3, "disagree": 0}, "on_each_pair's_order": {"agree": 3, "disagree": 0}}, "PBE0-D3(BJ) against ωB97M-V": {"on_each_member's_sign": {"agree": 3, "disagree": 0}, "on_each_pair's_order": {"agree": 3, "disagree": 0}, "mean_difference": 0.203, "mean_absolute_difference_as_percent_of_the_mean_size": 2.8, "mean_absolute_difference_in_changes_between_members_as_percent_of_their_mean_size": 0.9}, "r²SCAN-D4 against ωB97M-V": {"on_each_member's_sign": {"agree": 3, "disagree": 0}, "on_each_pair's_order": {"agree": 3, "disagree": 0}, "mean_difference": 0.297, "mean_absolute_difference_as_percent_of_the_mean_size": 4.1, "mean_absolute_difference_in_changes_between_members_as_percent_of_their_mean_size": 2.7}, "B2GP-PLYP-D3(BJ) against ωB97M-V": {"on_each_member's_sign": {"agree": 3, "disagree": 0}, "on_each_pair's_order": {"agree": 3, "disagree": 0}, "mean_difference": 0.0967, "mean_absolute_difference_as_percent_of_the_mean_size": 2.5, "mean_absolute_difference_in_changes_between_members_as_percent_of_their_mean_size": 37.3}, "CCSD(T) against ωB97M-V": {"on_each_member's_sign": {"agree": 3, "disagree": 0}, "on_each_pair's_order": {"agree": 3, "disagree": 0}, "mean_difference": 0.163, "mean_absolute_difference_as_percent_of_the_mean_size": 2.2, "mean_absolute_difference_in_changes_between_members_as_percent_of_their_mean_size": 20.9}}}, {"quantity": "the adiabatic electron affinity, in eV", "methods_and_checks": ["Single points in PySCF, in a triple-zeta basis with diffuse functions (quadruple zeta for CCSD(T)), on ωB97X-D3(BJ) structures, with a shared spin–orbit shift and, unless the value is vertical, zero-point energy. A member may never have been made. Each ion has the lowest form that any start reached. Other isomers weren't searched for, and may lie lower. The check that follows covers only the members that are marked as within it. On 36 measured adiabatic electron affinities of transition metals' compounds (mostly oxides and carbonyls, with only two halides), ωB97M-V is off by a mean of 0.20 eV (9.8%), which passes the limit of 12% that was set beforehand, as do its trends."], "members": [{"member": "W(NO)", "note": "The methods disagree on the spin of W(NO)⁻: the singlet is lower in B2GP-PLYP-D3(BJ), by up to 0.29 eV. The relaxed W(NO)⁻ is taken as the triplet in every method. The doublet of W(NO) lies too close to its quartet to be sure of its spin. Its own record has more doubts.", "ωB97M-V": 1.79, "PBE0-D3(BJ)": 1.52, "r²SCAN-D4": 1.49, "B2GP-PLYP-D3(BJ)": 1.83, "CCSD(T)": 1.96}, {"member": "W(CO)(NO)", "note": "In the reference determinant of CCSD(T), W(CO)(NO) is a mixture of spins (⟨S²⟩ is 0.97, against 0.75 for a pure doublet), which makes CCSD(T) and B2GP-PLYP-D3(BJ) less sure. In ωB97M-V, W(CO)(NO)⁻ is a mixture of spins (⟨S²⟩ is 0.30, against 0.00 for a pure singlet), and no energy is corrected for that.", "ωB97M-V": 1.79, "PBE0-D3(BJ)": 1.75, "r²SCAN-D4": 1.77, "B2GP-PLYP-D3(BJ)": 2.1, "CCSD(T)": 2.07}, {"member": "W(CO)2(NO)", "note": "The methods disagree on the spin of W(CO)2(NO)⁻: the triplet is lower in B2GP-PLYP-D3(BJ), by up to 0.10 eV. The relaxed W(CO)2(NO)⁻ is taken as the singlet in every method. In the reference determinant of B2GP-PLYP-D3(BJ), W(CO)2(NO) is a mixture of spins (⟨S²⟩ is 0.92, against 0.75 for a pure doublet), which makes B2GP-PLYP-D3(BJ) less sure. Its own record has more doubts.", "ωB97M-V": 1.83, "PBE0-D3(BJ)": 1.89, "r²SCAN-D4": 1.96, "B2GP-PLYP-D3(BJ)": 1.62, "CCSD(T)": 1.96}], "agreement": {"margin": 0.05, "all methods": {"on_each_member's_sign": {"agree": 3, "disagree": 0}, "on_each_pair's_order": {"agree": 0, "disagree": 2, "too_close_to_tell": 1}}, "PBE0-D3(BJ) against ωB97M-V": {"on_each_member's_sign": {"agree": 3, "disagree": 0}, "on_each_pair's_order": {"agree": 0, "disagree": 0, "too_close_to_tell": 3}, "mean_difference": -0.0833, "mean_absolute_difference_as_percent_of_the_mean_size": 6.8, "mean_absolute_difference_in_changes_between_members_as_percent_of_their_mean_size": null}, "r²SCAN-D4 against ωB97M-V": {"on_each_member's_sign": {"agree": 3, "disagree": 0}, "on_each_pair's_order": {"agree": 0, "disagree": 0, "too_close_to_tell": 3}, "mean_difference": -0.0633, "mean_absolute_difference_as_percent_of_the_mean_size": 8.3, "mean_absolute_difference_in_changes_between_members_as_percent_of_their_mean_size": null}, "B2GP-PLYP-D3(BJ) against ωB97M-V": {"on_each_member's_sign": {"agree": 3, "disagree": 0}, "on_each_pair's_order": {"agree": 0, "disagree": 0, "too_close_to_tell": 3}, "mean_difference": 0.0467, "mean_absolute_difference_as_percent_of_the_mean_size": 10.4, "mean_absolute_difference_in_changes_between_members_as_percent_of_their_mean_size": null}, "CCSD(T) against ωB97M-V": {"on_each_member's_sign": {"agree": 3, "disagree": 0}, "on_each_pair's_order": {"agree": 0, "disagree": 0, "too_close_to_tell": 3}, "mean_difference": 0.193, "mean_absolute_difference_as_percent_of_the_mean_size": 10.7, "mean_absolute_difference_in_changes_between_members_as_percent_of_their_mean_size": null}}}, {"quantity": "the peak of the total cross section for ionisation by electrons, in Å²", "methods_and_checks": ["The binary-encounter-Bethe (BEB) model, on PySCF's Hartree–Fock orbitals with its threshold moved to DFT's ionisation energy, or on G₀W₀'s levels from ωB97X-D3(BJ). Both have core potentials beyond Ne. On 1 measured peak cross section of a transition metal's compound, BEB on Hartree–Fock's levels is off by 0.30 Å² (2.0%), but that is too few to judge."], "members": [{"member": "W(NO)", "note": "The doublet of W(NO) lies too close to its quartet to be sure of its spin. In ωB97M-V, W(NO) is a mixture of spins (⟨S²⟩ is 4.22, against 3.75 for a pure quartet), and no energy is corrected for that.", "BEB on Hartree–Fock's levels": 9.17, "BEB on G₀W₀'s levels": 10.7}, {"member": "W(CO)(NO)", "note": "In the reference determinant of CCSD(T), W(CO)(NO) is a mixture of spins (⟨S²⟩ is 0.97, against 0.75 for a pure doublet), which makes CCSD(T) and B2GP-PLYP-D3(BJ) less sure.", "BEB on Hartree–Fock's levels": 10.9, "BEB on G₀W₀'s levels": 13.6}, {"member": "W(CO)2(NO)", "note": "In the reference determinant of B2GP-PLYP-D3(BJ), W(CO)2(NO) is a mixture of spins (⟨S²⟩ is 0.92, against 0.75 for a pure doublet), which makes B2GP-PLYP-D3(BJ) less sure.", "BEB on Hartree–Fock's levels": 13.3, "BEB on G₀W₀'s levels": 16.2}], "agreement": {"BEB on G₀W₀'s levels against BEB on Hartree–Fock's levels": {"on_each_member's_sign": {"agree": 3, "disagree": 0}, "on_each_pair's_order": {"agree": 3, "disagree": 0}, "mean_difference": 2.38, "mean_absolute_difference_as_percent_of_the_mean_size": 21.4, "mean_absolute_difference_in_changes_between_members_as_percent_of_their_mean_size": 33.2}}}, {"quantity": "the mean static electronic polarisability, in Å³", "methods_and_checks": ["ωB97M-V without its VV10 term, in PySCF, with all electrons in x2c-TZVPPall and diffuse functions. The polarisability is the electronic part alone, from the dipole in small static fields. The check that follows covers only the members that are marked as within it. On 16 measured polarisabilities (of hydrides, halides, three metallocenes and OsO4), ωB97M-V is off by a mean of 0.31 Å³ (3.6%), which passes the limit of 6% that was set beforehand, as do its trends."], "members": [{"member": "W(NO)", "note": "The doublet of W(NO) lies too close to its quartet to be sure of its spin. In ωB97M-V, W(NO) is a mixture of spins (⟨S²⟩ is 4.22, against 3.75 for a pure quartet), and no energy is corrected for that.", "ωB97M-V": 11.7}, {"member": "W(CO)(NO)", "note": "In the reference determinant of CCSD(T), W(CO)(NO) is a mixture of spins (⟨S²⟩ is 0.97, against 0.75 for a pure doublet), which makes CCSD(T) and B2GP-PLYP-D3(BJ) less sure.", "ωB97M-V": 14.2}, {"member": "W(CO)2(NO)", "note": "It has no value, since the dipole didn't change linearly with the field. In the reference determinant of B2GP-PLYP-D3(BJ), W(CO)2(NO) is a mixture of spins (⟨S²⟩ is 0.92, against 0.75 for a pure doublet), which makes B2GP-PLYP-D3(BJ) less sure."}]}]}